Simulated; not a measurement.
{"formula": "EuNi4B", "space_group": "P6/mmm", "property": "Mössbauer parameters", "of": {"nucleus": "151Eu"}, "method": {"name": "r²SCAN", "program": "dft", "known_error": "In our tests its isomer shifts missed 26 measured ones by 1.3 mm/s on average, of a range of 14."}, "notes": ["The parameters are for atoms at rest. Velocities are for the γ ray of 21.54 keV. The coupling is eQVzz, for the ground level's tabulated quadrupole moment Q of +903 mb (Stone, IAEA, INDC(NDS)-0833, 2021). A site's number counts its element's sites in the structure's order.", "The isomer shift is against EuF₃, from the density at the nucleus by a straight line that is fitted to the measured shifts of 26 sites. It spreads the shifts of Eu(II) about half as widely again as they are measured. For Eu(III) it has held only in oxides and a fluoride. Beside Cl and Br, r²SCAN left that ion partly divalent, and its shift 4 mm/s too low. We haven't compared this nucleus's calculated couplings with measured ones.", "Spin–orbit coupling is left out, which can move the gradients at and beside Eu. In our tests it moved some heavy elements' by next to nothing, and Bi's in Bi₂Se₃ by over half.", "The gradients are those of the magnetic state, whose order, uneven filling of the orbitals or slight distortion can give a site a gradient or an asymmetry that the structure's symmetry forbids.", "In a metal, Eu that is really trivalent or of intermediate valence can come out too nearly divalent, with a shift that is several mm/s too low.", "The remaining notes are on the crystal's structure and ground state.", "r²SCAN puts Eu's filled 4f levels too high, which narrows the gap of a compound of divalent Eu or closes it, and its volume can be 5% too small. It also binds trivalent Eu too weakly, by about 0.6 eV for each Eu atom beyond its usual error, in our test against measurement.", "r²SCAN can choose the wrong magnetic order in a metal."], "values": {"sites": {"Eu1": {"isomer_shift_mm_per_s": -3.0, "quadrupole_coupling_mm_per_s": 8.79, "Vzz_1e21_V_per_m2": 6.99, "asymmetry": 0, "Vzz_axis": "along c"}, "Eu2": {"isomer_shift_mm_per_s": -2.0, "quadrupole_coupling_mm_per_s": 26.69, "Vzz_1e21_V_per_m2": 21.2, "asymmetry": 0, "Vzz_axis": "along c"}}, "mean_isomer_shift_mm_per_s": -2.5}, "structure": {"cell": {"a": 5.041, "c": 6.825}, "sites": [["Eu", "1a", 0, 0, 0], ["Eu", "1b", 0, 0, 0.5], ["Ni", "2c", "1/3", "2/3", 0], ["Ni", "6i", 0.5, 0, 0.2945], ["B", "2d", "1/3", "2/3", 0.5]], "relaxed_in": "r²SCAN", "starting_structure": "a calculated one from the Materials Project"}, "ground_state": {"method": "r²SCAN", "program": "dft", "energy_above_hull_meV_per_atom": 0, "magnetic_order": "ferromagnetic"}, "notes_on_the_results": {"notes": ["No hyperfine field is given, since in our tests at Eu and Gd its contact part was 3 to 8 times the whole measured field.", "The remaining notes are on the crystal's structure and ground state.", "One structure of this formula that might lie lower, EuNi₄B (structure by analogy, space group Imma, with 36 atoms in its primitive cell), went uncalculated, so the energy above the hull may be too low."]}, "run_times": {"this_property": ["r²SCAN single point with electric field gradients, 2 runs (12 atoms, spin-polarised): 51 s (800 k-points) and 93 s (1,690 k-points) on 16 vCPUs (AMD EPYC)."]}}